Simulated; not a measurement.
{"material": "amorphous SiO₂/largely crystalline HfO₂ with an oxide layer of 50% Be and 50% Ra", "family": "dipole layers between amorphous silica and largely crystalline hafnia", "design": {"dopant": "Ra", "codopant": "Be", "share": 50}, "added_cations_1e14_per_cm2": {"Be": 3.63, "Ra": 3.63}, "method": "Learned potentials made this structure. NEP89 quenched the two films, and PET-MAD relaxed them, and then, with every mass set to 25 u, melted the middle of the stack at 5000 K, held it at 3200 K for 4.5 ps, cooled it to 1400 K in 9 ps and then to 100 K, and relaxed it. r²SCAN at 500 eV (PAW, Γ point, dipole correction) then relaxed it for up to 12 steps, towards 0.12 eV/Å. Atoms tagged 0 stayed where the potentials put them, and those tagged 2 moved as one body. The undoped stacks' and crystalline oxides' values were calculated beforehand in the DFT code, with the same PAW files. A threshold shift is the vacuum step of a blank, which is the same stack with a layer of HfO₂, less this stack's.", "check_against_measurements": "This method missed its check: for six elements, differences between mean shifts were 0.32 V off, where 0.25 was allowed and predicting no change gives 0.44. That supports a large change's direction, and not its size. The other quantities are unchecked. No measured shift was compared for Be. No measured shift was compared for Ra.", "limits": "There is no silicon channel, gate metal or fixed charge, and the layer was put at the interface by hand. The potentials have no explicit long-range electrostatics. PET-MAD's energies favour large dipoles more than r²SCAN's do, so it probably exaggerates differences between layers. The slab's free faces can set its gap. The melt's height is fixed by an assumed volume for each oxide, which the added thickness mostly repeats.", "note": "This is one small glass. Its step scatters from glass to glass by 0.6 to 1.2 V, depending on the layer, so only the mean of many is a prediction. A state's shares are as the DFT code divides it among the atoms, and another division would give other shares.", "zero_of_the_shifts": "The blank only adds HfO₂ to HfO₂, which should shift nothing, yet its vacuum step lies 0.26 ± 0.05 V from that of the stack with no layer, for an unknown cause. So the zero of these shifts is unsure by about that much, and those from the blank were mostly more negative than the measured ones.", "threshold_shift_of_all_cells_V": {"mean": -0.628, "standard_error": 0.077, "cells": 128, "mean_from_the_stack_with_no_layer": -0.363}, "r2SCAN": {"vacuum_step_hafnia_less_silica_eV": -0.155, "slab_gap_eV": 3.878, "highest_filled_state_shares": {"Si": 0.0, "O": 0.92, "Hf": 0.05, "Ra": 0.04, "Be": 0.0}, "lowest_empty_state_shares": {"Si": 0.29, "O": 0.68, "Hf": 0.01, "Ra": 0.02, "Be": 0.01}, "threshold_shift_V": -1.819, "largest_force_left_eV_per_angstrom": 0.056, "dopants": {"Be": {"effective_coordination_number": 3.57, "oxygen_bond_angstrom": 1.603, "share_of_its_oxygens_on_Si": 0.67, "share_of_its_oxygens_on_Hf": 0.22}, "Ra": {"effective_coordination_number": 5.94, "oxygen_bond_angstrom": 2.795, "share_of_its_oxygens_on_Si": 0.32, "share_of_its_oxygens_on_Hf": 0.63}}, "Si_O_Si_bridges": 43, "oxygens_on_one_Si": 9, "O_O_bonds": 0}, "structure_from_the_learned_potentials": {"cell_angstrom": [10.5, 10.5, 29.0], "elements": "Si Si O O O Si O Si Si O O Si O O Si O O O O O O Si O O Si Si Si Si O O O Si O O O O Si O Si O O O O O Si O O O Si O O Si O Si O O Si O O O Si O Si O O O O O Si O Si O O O O Hf O Hf O Hf O O Hf O Hf Hf O O Hf O O O Hf O Hf O Hf O O O Hf O Hf O Hf Hf O Hf O O O O O O O O O O O O Hf O O O O Hf Hf O O Hf O O O Hf Hf Hf O Hf O O Hf O O O O O Ra O Be O Ra O Ra Be O O Be Ra O Be", "tags": "0110110001000111101101101011110110011101111111001001001110100000110001002121111122221222211212122111112211122121112121212212121212222122211122111111111111111111", "positions_angstrom": [[5.265, 9.789, 6.258], [7.476, 5.834, 9.306], [2.153, 1.805, 14.9], [4.364, 3.748, 6.663], [7.682, 6.799, 12.664], [0.892, 5.097, 12.704], [2.082, 4.79, 7.314], [4.171, 7.804, 8.271], [0.012, 1.104, 6.985], [4.13, 10.014, 11.806], [4.382, 6.175, 7.991], [0.307, 8.926, 5.993], [2.952, 1.602, 7.468], [0.73, 1.79, 12.613], [9.127, 9.205, 11.082], [7.488, 4.247, 12.529], [5.528, 8.059, 12.658], [5.263, 8.869, 7.636], [8.77, 5.46, 10.545], [9.66, 0.229, 11.032], [6.665, 4.502, 8.784], [4.535, 9.285, 13.187], [1.801, 2.924, 9.211], [0.81, 10.486, 6.097], [9.84, 1.006, 12.456], [8.231, 9.89, 6.23], [8.445, 5.459, 12.265], [6.762, 7.742, 11.696], [1.493, 4.073, 13.769], [1.978, 8.71, 11.505], [0.596, 0.721, 8.483], [7.263, 2.676, 12.141], [1.01, 8.475, 14.166], [3.448, 6.298, 5.622], [4.139, 8.991, 5.332], [7.546, 9.133, 11.457], [3.145, 9.469, 10.653], [7.2, 2.581, 10.515], [2.056, 1.378, 8.801], [1.594, 6.522, 12.552], [9.266, 8.39, 9.742], [9.712, 10.341, 13.563], [6.625, 6.859, 10.282], [5.838, 2.331, 12.778], [10.494, 5.308, 10.11], [3.222, 2.563, 12.468], [1.498, 8.148, 5.202], [10.365, 4.466, 8.79], [1.963, 2.474, 13.48], [6.758, 9.815, 5.572], [2.825, 8.132, 7.413], [5.965, 3.313, 9.729], [8.307, 6.558, 8.083], [2.994, 7.885, 5.805], [3.907, 8.293, 9.79], [2.739, 0.291, 9.8], [4.611, 3.428, 12.473], [8.932, 0.849, 6.622], [10.04, 8.26, 12.057], [9.318, 9.075, 5.304], [3.603, 5.219, 6.883], [0.397, 2.699, 6.875], [4.455, 2.186, 7.27], [5.073, 0.924, 6.432], [4.937, 3.844, 10.864], [0.615, 4.384, 11.277], [5.297, 2.321, 8.669], [10.45, 8.149, 7.412], [1.056, 3.74, 7.983], [3.398, 8.313, 13.9], [9.045, 8.014, 8.241], [8.076, 9.159, 7.663], [2.198, 5.684, 23.738], [9.803, 5.416, 13.121], [9.193, 5.684, 23.734], [8.998, 8.675, 18.331], [9.158, 10.09, 20.075], [5.733, 8.497, 18.434], [4.109, 7.277, 18.048], [7.288, 0.654, 19.712], [9.187, 2.875, 23.794], [2.192, 0.434, 23.744], [0.444, 1.726, 23.372], [0.448, 0.472, 21.788], [9.149, 3.454, 18.028], [9.2, 9.563, 22.274], [9.198, 0.436, 23.746], [0.444, 3.199, 21.986], [3.946, 6.974, 23.37], [5.521, 1.846, 19.852], [5.706, 7.01, 19.926], [5.695, 8.124, 23.797], [7.451, 5.918, 19.604], [5.691, 0.434, 23.73], [2.389, 8.478, 17.937], [7.453, 0.467, 21.788], [2.196, 4.312, 22.267], [9.138, 4.518, 20.098], [2.292, 9.768, 20.188], [2.244, 4.627, 20.13], [5.788, 3.245, 18.394], [2.294, 1.67, 19.227], [9.191, 4.31, 22.268], [7.431, 5.72, 21.788], [0.493, 5.754, 19.713], [3.876, 0.646, 19.734], [9.544, 3.174, 16.193], [5.688, 4.314, 22.271], [2.198, 2.876, 23.795], [2.558, 9.8, 16.126], [2.196, 8.126, 23.796], [9.366, 8.582, 16.45], [0.533, 9.506, 18.273], [7.385, 7.33, 18.063], [7.45, 8.445, 21.985], [10.249, 1.86, 18.589], [5.691, 5.682, 23.749], [7.367, 9.909, 18.174], [3.933, 0.465, 21.783], [5.718, 9.795, 20.135], [5.696, 9.556, 22.267], [5.688, 2.874, 23.795], [0.19, 4.917, 17.933], [3.946, 8.441, 21.977], [4.989, 10.386, 14.23], [3.94, 1.725, 23.364], [3.96, 5.852, 19.567], [3.942, 3.188, 21.97], [4.301, 4.618, 17.938], [7.445, 6.974, 23.372], [0.448, 8.445, 21.975], [0.45, 5.722, 21.783], [7.438, 3.194, 21.976], [0.632, 0.47, 19.682], [0.448, 6.978, 23.366], [2.197, 9.562, 22.269], [3.95, 5.718, 21.786], [4.429, 0.047, 16.157], [3.994, 9.865, 18.201], [2.01, 7.348, 16.31], [7.441, 1.728, 23.366], [9.2, 8.124, 23.798], [7.579, 2.146, 18.414], [7.337, 4.645, 17.97], [4.571, 4.634, 13.484], [0.663, 6.713, 10.05], [4.935, 6.312, 15.37], [1.978, 7.041, 19.324], [10.382, 8.996, 13.38], [9.381, 7.075, 19.554], [2.239, 3.28, 17.134], [5.484, 8.9, 16.412], [10.048, 6.313, 15.767], [0.911, 7.556, 11.308], [8.562, 1.95, 12.714], [5.722, 4.503, 20.094], [2.089, 7.977, 13.071], [10.229, 0.609, 15.982], [4.785, 1.826, 17.168], [2.16, 8.537, 15.241]]}, "structure_after_r2SCAN": {"cell_angstrom": [10.5, 10.5, 29.0], "elements": "Si Si O O O Si O Si Si O O Si O O Si O O O O O O Si O O Si Si Si Si O O O Si O O O O Si O Si O O O O O Si O O O Si O O Si O Si O O Si O O O Si O Si O O O O O Si O Si O O O O Hf O Hf O Hf O O Hf O Hf Hf O O Hf O O O Hf O Hf O Hf O O O Hf O Hf O Hf Hf O Hf O O O O O O O O O O O O Hf O O O O Hf Hf O O Hf O O O Hf Hf Hf O Hf O O Hf O O O O O Ra O Be O Ra O Ra Be O O Be Ra O Be", "tags": "0110110001000111101101101011110110011101111111001001001110100000110001002121111122221222211212122111112211122121112121212212121212222122211122111111111111111111", "positions_angstrom": [[5.265, 9.789, 6.258], [7.495, 5.816, 9.304], [2.206, 1.769, 14.881], [4.364, 3.748, 6.663], [7.653, 6.702, 12.625], [0.914, 5.098, 12.696], [2.082, 4.79, 7.314], [4.171, 7.804, 8.271], [0.012, 1.104, 6.985], [4.138, 10.029, 11.884], [4.382, 6.175, 7.991], [0.307, 8.926, 5.993], [2.952, 1.602, 7.468], [0.607, 1.842, 12.713], [9.193, 9.15, 11.134], [7.606, 4.121, 12.573], [5.498, 7.984, 12.514], [5.263, 8.869, 7.636], [8.775, 5.421, 10.543], [9.727, 0.168, 11.128], [6.665, 4.502, 8.784], [4.622, 9.197, 13.201], [1.805, 2.925, 9.199], [0.81, 10.486, 6.097], [9.804, 0.913, 12.59], [8.231, 9.89, 6.23], [8.473, 5.392, 12.285], [6.792, 7.69, 11.666], [1.479, 4.086, 13.79], [2.016, 8.702, 11.522], [0.596, 0.721, 8.483], [7.226, 2.583, 12.166], [1.157, 8.429, 14.265], [3.448, 6.298, 5.622], [4.139, 8.991, 5.332], [7.611, 9.069, 11.496], [3.173, 9.491, 10.7], [7.179, 2.564, 10.527], [2.056, 1.378, 8.801], [1.65, 6.505, 12.53], [9.298, 8.403, 9.739], [9.784, 10.232, 13.678], [6.646, 6.856, 10.228], [5.761, 2.314, 12.743], [10.503, 5.303, 10.118], [3.127, 2.587, 12.42], [1.498, 8.148, 5.202], [10.365, 4.466, 8.79], [1.914, 2.472, 13.509], [6.758, 9.815, 5.572], [2.825, 8.132, 7.413], [5.965, 3.311, 9.736], [8.307, 6.558, 8.083], [2.994, 7.885, 5.805], [3.921, 8.335, 9.777], [2.75, 0.308, 9.819], [4.542, 3.413, 12.433], [8.932, 0.849, 6.622], [10.106, 8.198, 12.1], [9.318, 9.075, 5.304], [3.603, 5.219, 6.883], [0.397, 2.699, 6.875], [4.455, 2.186, 7.27], [5.073, 0.924, 6.432], [4.906, 3.844, 10.83], [0.633, 4.378, 11.271], [5.297, 2.321, 8.669], [10.45, 8.149, 7.412], [1.056, 3.74, 7.983], [3.494, 8.227, 13.903], [9.045, 8.014, 8.241], [8.076, 9.159, 7.663], [2.674, 5.279, 23.976], [9.837, 5.44, 13.123], [9.669, 5.279, 23.973], [9.462, 8.248, 18.546], [9.629, 9.7, 20.3], [6.186, 8.068, 18.615], [4.54, 6.88, 18.199], [7.739, 0.212, 19.938], [9.662, 2.47, 24.032], [2.668, 0.028, 23.982], [0.92, 1.32, 23.61], [0.924, 0.067, 22.026], [9.621, 3.045, 18.275], [9.676, 9.158, 22.513], [9.674, 0.03, 23.984], [0.92, 2.793, 22.224], [4.421, 6.569, 23.608], [5.949, 1.398, 20.024], [6.126, 6.586, 20.109], [6.171, 7.719, 24.035], [7.908, 5.503, 19.841], [6.167, 0.028, 23.969], [2.822, 8.1, 18.028], [7.929, 0.062, 22.026], [2.672, 3.906, 22.505], [9.614, 4.107, 20.345], [2.753, 9.338, 20.432], [2.714, 4.261, 20.37], [6.262, 2.838, 18.618], [2.782, 1.247, 19.513], [9.667, 3.904, 22.506], [7.907, 5.315, 22.026], [0.953, 5.351, 19.933], [4.33, 0.174, 19.976], [9.878, 2.87, 16.408], [6.164, 3.909, 22.509], [2.674, 2.471, 24.033], [2.981, 9.588, 16.244], [2.671, 7.721, 24.034], [9.859, 8.076, 16.705], [1.021, 9.132, 18.472], [7.84, 6.922, 18.32], [7.926, 8.039, 22.223], [10.781, 1.454, 18.739], [6.166, 5.277, 23.987], [7.821, 9.491, 18.386], [4.409, 0.06, 22.021], [6.168, 9.343, 20.355], [6.172, 9.15, 22.505], [6.164, 2.469, 24.033], [0.67, 4.483, 18.177], [4.422, 8.035, 22.216], [5.253, 10.126, 14.316], [4.416, 1.32, 23.602], [4.4, 5.428, 19.743], [4.418, 2.783, 22.208], [4.738, 4.18, 18.181], [7.92, 6.568, 23.61], [0.924, 8.039, 22.213], [0.926, 5.316, 22.021], [7.914, 2.789, 22.214], [1.104, 0.063, 19.895], [0.924, 6.573, 23.604], [2.673, 9.157, 22.507], [4.426, 5.312, 22.024], [4.919, -0.318, 16.324], [4.434, 9.476, 18.357], [2.457, 7.139, 16.302], [7.917, 1.322, 23.604], [9.676, 7.719, 24.036], [8.069, 1.74, 18.73], [7.806, 4.224, 18.24], [4.555, 4.619, 13.433], [0.674, 6.706, 10.052], [4.99, 6.123, 15.494], [2.38, 6.641, 19.38], [10.479, 8.894, 13.478], [9.843, 6.664, 19.793], [2.644, 2.775, 17.374], [5.944, 8.53, 16.555], [10.504, 5.758, 15.934], [0.966, 7.528, 11.33], [8.415, 1.714, 12.758], [6.189, 4.08, 20.333], [2.159, 7.934, 13.121], [10.678, 0.233, 16.136], [5.32, 1.456, 17.271], [2.446, 8.402, 15.282]]}, "run_times": ["melt and quench of 2 cells with the learned potential PET-MAD, 64 runs (160 atoms): 2,158 to 6,108 s each on 4 vCPUs (AMD EPYC, Intel Xeon).", "r²SCAN relaxation, 128 runs (160 atoms): 242 to 1,417 s each on 16 vCPUs (AMD EPYC, Intel Xeon).", "HSE06 single point, 4 runs (160 atoms): 644 to 973 s each on 16 vCPUs (AMD EPYC, Intel Xeon)."]}